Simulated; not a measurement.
{"title": "CH₃F breaking the Si–O back bond of (*O)₂SiF₂, on amorphous SiO₂ with 4.1 F per nm² (after 1 HF), at site 1", "sort": "cleavage of a back bond", "process": "chemical etching, by neutral molecules or atoms in a vacuum, with no ions, light or solvent", "equation": "(*O)₂SiF₂ + CH₃F(g) → (*O)SiF₃ + *OCH₃", "notation": "A star marks an atom that is bound to the rest of the solid, a dot a dangling bond, and (g) one molecule or atom in the gas.", "surface": "amorphous SiO₂ with 4.1 F per nm². The surface had already been through (*O)₃SiF + HF(g) → (*O)₂SiF₂ + *OH. Each earlier step gave the lowest such product that a search found, whatever its barrier. The values are those of this slab's site 1 alone, and a glass's other sites can differ widely, even with the same formula.", "molecules": ["CH₃F, fluoromethane"], "series": [{"series": "A molecule breaks one of a surface atom's bonds (the proton's relay: none; the surface: amorphous SiO₂ with 4.1 F per nm²; the site: 1; the bond: to *O (a back bond); the atom's end groups: F₂; the atom's bonds to the solid: 2; the earlier steps: 1 × HF)", "what_changes": "the etchant", "here": "CH₃F"}, {"series": "A molecule breaks one of a surface atom's bonds (the etchant: CH₃F; the proton's relay: none; the atom's end groups: F₂; the atom's bonds to the solid: 2; the earlier steps: 1 × HF; the kind of bond: one to the solid)", "what_changes": "the surface and its site", "here": "amorphous SiO₂ with 4.1 F per nm²; site 1; (*O)₂SiF₂; bond to *O (a back bond)"}, {"series": "A molecule breaks one of a surface atom's bonds (the etchant: CH₃F; the proton's relay: none; the surface: amorphous SiO₂ with 4.1 F per nm²; the site: 1; the atom's end groups at first: F; the kind of bond: one to the solid; the earlier steps' gas: HF)", "what_changes": "the number of earlier steps on that atom", "here": "1, (*O)₂SiF₂, bond to *O (a back bond)"}], "method": {"slab": "The slab was cut from a glass that the learned potential PET-MAD-S 1.6 quenched from the melt, and that r²SCAN+rVV10 relaxed to zero stress. Its lower part is held, and the cut bonds there are capped with H or OH. That potential chose which silanols to condense, and annealed the top, and r²SCAN+rVV10 then chose among several forms. F took the place of every silanol's OH, and one Si bears two. For this record DFT relaxed all but the 34 held atoms of the slab's 97 (Si₂₉H₇O₅₄F₇), in a periodic cell of 12.05 by 12.04 Å at 91° (1.45 nm²) that is 25 Å high. The cell's sides and the held atoms' places were set beforehand, with our DFT code, another plane-wave PAW code.", "dft": "Plane-wave PAW DFT in VASP 6.6.1, with a cutoff of 500 eV, the Γ point alone, Gaussian smearing of 0.01 eV and a dipole correction. Each gas is one molecule in a box, at the same cutoff. The PAW datasets are VASP's C_GW_new, F_GW_new, H_GW, O_GW_new and Si, whose projectors are applied in real space on slabs. Structures were converged on r²SCAN+rVV10's own forces, to 0.03 eV/Å unless a doubt says otherwise, by our optimiser, in which a learned potential only chooses the next point. Each energy is then a single point from a fresh start, with its total moment held at a whole number. Where a closed shell on a slab had orbitals that polarise easily, or a narrow gap, a start with opposed moments was tried too, and a triplet if that won, if the gap was narrow or, in r²SCAN+rVV10, if one atom had filled and empty levels close together. A molecule with a small gap was tried at other total moments. Other methods began from r²SCAN+rVV10's moments, and on a slab kept an open shell's total. The lowest state is given, and that search can miss a lower one. The values in HSE06-D3(BJ), rev-vdW-DF2 and RPBE are such single points on r²SCAN+rVV10's structures, and not those methods' own minima or saddles. RPBE has no dispersion term, so can put a state that dispersion binds, as it does a large adsorbed molecule, far too high. Short launches in RPBE start each run, seed its spins, and print the charges of r²SCAN+rVV10's orbitals, which they then hold still. Their energies and forces, of which VASP can warn, aren't used. HSE06's exact exchange is on VASP's coarser grid (PRECFOCK = Fast), which by an estimate puts about 1% of such cases off by 0.02 to 0.05 eV, or over 10% of a small value.", "search": "Paths were searched with the potential PET-MAD (PET-MAD-S 1.6, learned from r²SCAN without spin), with D3(BJ) added. From 2 choices of reacting atoms it relaxed 112 poses with the bonds half made, tried to climb from 16 of them to saddles, and drove the bonds from 10 other starts, and found 8 paths, repeats included. 2 of the lowest paths were then tried in DFT. The record gives one that runs downhill from the gas if there is one, and otherwise the lowest, preferring those without side reactions. Each saddle has a negative curvature in DFT, and was followed down on both sides. A lower path, or another reaction altogether, may exist. Any barrier between the gas and the path's start wasn't searched for in DFT. Beside those counts, a second search from 37 new starts, with another learned potential, offered DFT no further path. The lowest product was also sought by a second search, from new starts.", "clusters": "A value “on a cluster” is the slab's in HSE06-D3(BJ), plus the named method's less HSE06-D3(BJ)'s on CH7F3O2Si2, which is cut from each structure around the reacting atoms, with H on its 4 cut bonds. A gas is its own cluster. Those runs are PySCF's, all-electron and scalar-relativistic (X2C), with density fitting and no counterpoise correction. The functionals are in x2c-TZVPPall with added diffuse functions, and the VV10 and rVV10 terms are evaluated on densities that were converged without them. CCSD(T) is on restricted Hartree–Fock orbitals in x2c-TZVPPall, with a frozen core, and without the empty natural orbitals that MP2 and HSE06 hardly fill. MP2 adds those orbitals and the step to x2c-QZVPPall with diffuse functions, without extrapolating. Whatever the cluster leaves out, such as most of a molecule's binding by dispersion, stays the hybrid's. As a test of the cut, the change from r²SCAN+rVV10 to HSE06-D3(BJ) in the barrier differs by 0.03 eV between cluster and slab, or 1% of that value. In six steps of deposition, ωB97M-V's values on a cluster lay a mean 0.07 eV (6%) from its values on the whole slab in our DFT code, mostly binding more, and 0.19 eV (25%) for one adsorption.", "zero_point_terms": "They are harmonic, from the vibrations of 11 atoms at and around the reacting bonds, with all the others held. DFT's are from central differences of 0.03 Å, which soften the turning of an X–H, so that a free H₂'s or HF's reads up to about 200i cm⁻¹. "}, "known_errors": ["Where 17 saddles from the same search were set against experiments, mostly for small molecules on silicon and metals, r²SCAN+rVV10's energy from the gas was off by 0.38 eV on average (70% of their mean size), and too low in 16. Against seven measured activation energies of eliminations from silanes, halodisilanes and germanes in the gas, r²SCAN+rVV10 with zero-point terms was off by 0.18 eV on average (8%), and missed our mark on the changes between like reactions (0.28 eV off, or about 100% of their mean size). On those molecules ωB97M-V (7%) and CCSD(T) (5%) met our marks. The highest step of one atom's removal didn't predict the measured activation energies of eight whole etches of Si and SiO₂, and missed our mark. Three of those, all by halogens or their atoms, had a stage for which no path to a stable product was found, and the other five were off by 0.8 eV on average (about 80%). These checks, and any counts of repeated searches, are from calculations in our DFT code, another code. The quickest 26 of 28 steps that were searched afresh in both codes had the same sort of outcome, though in one a search found only a part of the path. Their r²SCAN+rVV10 barriers and other energies differed by a mean 0.018 eV (under 2%), and by at most 0.05 eV but for two reaction energies (0.13 and 0.28 eV), whose searches probably found different products. The other 2 weren't compared.", "In a random 44 steps with a whole barrier, a harder search from another seed moved that by a mean 0.04 eV (3%), and lowered no highest saddle by over 0.05 eV, but in two it found only a barrier 0.3 or 0.5 eV (5 or 48%) higher. Of eight with a partial or stray path, it lowered one by 1.05 eV (75% of those barriers' mean). Of 11 with no barrier, it gave a saddle in one. ", "Energies are electronic ones, extrapolated to no smearing, with no zero-point, thermal or entropy terms and no spin–orbit coupling. They hold for this slab and coverage, and the slab's size wasn't varied for this case.", "A surface that earlier steps prepared may not be in its lowest form. "], "reacting_bonds": {"mechanism_searched": "The reacting Si atom gains F, and the O atom from which it parts gains CH₃.", "site_and_mechanism": "directly", "bonds_to_form": ["Si74–F102", "O77–C98"], "bonds_to_break": ["F102–C98", "Si74–O77"]}, "outcome": "One saddle was found on the path.", "values": [{"quantity": "barrier", "definition": "The energy of the saddle less that of the adsorbed complex. The path itself starts 0.17 eV above the latter, and no barrier between those two was calculated.", "eV": {"r²SCAN+rVV10": 2.3, "CCSD(T) on a cluster": 2.67, "HSE06-D3(BJ)": 2.62, "rev-vdW-DF2": 2.27, "RPBE": 2.8, "ωB97M-V on a cluster": 2.52}, "agreement": "The slab's 3 methods with dispersion span 0.35 eV, or 15% of r²SCAN+rVV10's value.", "zero_point_term_to_add_eV": {"r²SCAN+rVV10": -0.06}}, {"quantity": "saddle's energy from the gas", "definition": "The energy of the saddle less that of the reactants apart. It's negative where the saddle lies below the gas's level.", "eV": {"r²SCAN+rVV10": 1.95, "CCSD(T) on a cluster": 2.38, "HSE06-D3(BJ)": 2.35, "rev-vdW-DF2": 1.98, "RPBE": 2.96, "ωB97M-V on a cluster": 2.23}, "agreement": "The slab's 3 methods with dispersion agree on the sign, and span 0.40 eV, or 21% of r²SCAN+rVV10's value. RPBE, without dispersion, has the same sign as r²SCAN+rVV10.", "zero_point_term_to_add_eV": {"r²SCAN+rVV10": -0.01}}, {"quantity": "reverse barrier", "definition": "The energy of the saddle less that of the path's end.", "eV": {"r²SCAN+rVV10": 2.48, "CCSD(T) on a cluster": 2.82, "HSE06-D3(BJ)": 2.74, "rev-vdW-DF2": 2.4, "RPBE": 2.68, "ωB97M-V on a cluster": 2.65}, "agreement": "The slab's 3 methods with dispersion span 0.34 eV, or 14% of r²SCAN+rVV10's value.", "zero_point_term_to_add_eV": {"r²SCAN+rVV10": -0.07}}, {"quantity": "largest rise", "definition": "Each method's own largest rise from one state to a later one, between the reactants and the products, among the states that it calculated. In r²SCAN+rVV10 it's from the adsorbed complex to the saddle.", "eV": {"r²SCAN+rVV10": 2.3, "CCSD(T) on a cluster": 2.67, "HSE06-D3(BJ)": 2.62, "rev-vdW-DF2": 2.27, "RPBE": 2.96, "ωB97M-V on a cluster": 2.52}, "agreement": "The slab's 3 methods with dispersion span 0.35 eV, or 15% of r²SCAN+rVV10's value.", "zero_point_term_to_add_eV": {"r²SCAN+rVV10": -0.06}}, {"quantity": "adsorption energy", "definition": "The energy of the adsorbed complex less that of the reactants apart. It's negative where the gas binds, before it reacts. Only places near the reacting sites were searched.", "eV": {"r²SCAN+rVV10": -0.35, "CCSD(T) on a cluster": -0.28, "HSE06-D3(BJ)": -0.27, "rev-vdW-DF2": -0.28, "RPBE": 0.17, "ωB97M-V on a cluster": -0.3}, "agreement": "The slab's 3 methods with dispersion agree on the sign, and span 0.08 eV, or 23% of r²SCAN+rVV10's value. RPBE, without dispersion, has the opposite sign to r²SCAN+rVV10.", "zero_point_term_to_add_eV": {"r²SCAN+rVV10": 0.05}}, {"quantity": "reaction energy", "definition": "The energy of the path's end less that of the reactants apart. It's negative where the step releases energy. The product is the minimum in which this path ends, and may not be the lowest.", "eV": {"r²SCAN+rVV10": -0.52, "CCSD(T) on a cluster": -0.43, "HSE06-D3(BJ)": -0.39, "rev-vdW-DF2": -0.41, "RPBE": 0.28, "ωB97M-V on a cluster": -0.42}, "agreement": "The slab's 3 methods with dispersion agree on the sign, and span 0.13 eV, or 25% of r²SCAN+rVV10's value. RPBE, without dispersion, has the opposite sign to r²SCAN+rVV10.", "zero_point_term_to_add_eV": {"r²SCAN+rVV10": 0.06}}], "rate_constants": {"about": "log₁₀ of rates in s⁻¹ over one saddle at one site, by harmonic transition-state theory. Each takes its method's energies, and r²SCAN+rVV10's quantum vibrations of the atoms that the zero-point terms cover, with those under 50 cm⁻¹ raised to that. The spread is that of the methods with dispersion. It isn't the whole error, since tunnelling, other paths, anharmonic motion and the other atoms' entropy are left out. None is given where a barrier is too low for the theory, or from a molecule that the method binds by under 3kT. They haven't been checked against measurements, and aren't rates of growth or etching.", "tables": [{"of": "From the gas over the saddle. It's for a free site and an ideal gas at 1 Torr, and holds while adsorbed molecules mostly desorb again. None is given where they would mostly fill the site.", "rates": [{"celsius": 25, "log10_per_second": {"r²SCAN+rVV10": -31.6, "CCSD(T) on a cluster": -38.9, "HSE06-D3(BJ)": -38.4, "rev-vdW-DF2": -32.2, "RPBE": -48.7, "ωB97M-V on a cluster": -36.3}, "spread_in_decades": 7.3}, {"celsius": 250, "log10_per_second": {"r²SCAN+rVV10": -17.3, "CCSD(T) on a cluster": -21.5, "HSE06-D3(BJ)": -21.2, "rev-vdW-DF2": -17.6, "RPBE": -27.1, "ωB97M-V on a cluster": -20.0}, "spread_in_decades": 4.2}, {"celsius": 600, "log10_per_second": {"r²SCAN+rVV10": -9.5, "CCSD(T) on a cluster": -12.0, "HSE06-D3(BJ)": -11.8, "rev-vdW-DF2": -9.7, "RPBE": -15.3, "ωB97M-V on a cluster": -11.1}, "spread_in_decades": 2.5}]}, {"of": "From the adsorbed complex over the saddle. The molecule can desorb instead, so this doesn't rank gases by how readily they react.", "rates": [{"celsius": 25, "log10_per_second": {"r²SCAN+rVV10": -26.3, "CCSD(T) on a cluster": -32.5, "HSE06-D3(BJ)": -31.7, "rev-vdW-DF2": -25.7, "RPBE": null, "ωB97M-V on a cluster": -30.0}, "spread_in_decades": 6.8}, {"celsius": 250, "log10_per_second": {"r²SCAN+rVV10": -10.0, "CCSD(T) on a cluster": -13.5, "HSE06-D3(BJ)": -13.1, "rev-vdW-DF2": -9.6, "RPBE": null, "ωB97M-V on a cluster": -12.1}, "spread_in_decades": 3.9}, {"celsius": 600, "log10_per_second": {"r²SCAN+rVV10": -1.2, "CCSD(T) on a cluster": -3.4, "HSE06-D3(BJ)": null, "rev-vdW-DF2": -1.0, "RPBE": null, "ωB97M-V on a cluster": -2.5}}]}, {"of": "Backwards from the path's end over the saddle.", "rates": [{"celsius": 25, "log10_per_second": {"r²SCAN+rVV10": -28.8, "CCSD(T) on a cluster": -34.5, "HSE06-D3(BJ)": -33.2, "rev-vdW-DF2": -27.4, "RPBE": -32.2, "ωB97M-V on a cluster": -31.8}, "spread_in_decades": 7.1}, {"celsius": 250, "log10_per_second": {"r²SCAN+rVV10": -11.2, "CCSD(T) on a cluster": -14.5, "HSE06-D3(BJ)": -13.8, "rev-vdW-DF2": -10.5, "RPBE": -13.2, "ωB97M-V on a cluster": -12.9}, "spread_in_decades": 4.0}, {"celsius": 600, "log10_per_second": {"r²SCAN+rVV10": -1.8, "CCSD(T) on a cluster": -3.8, "HSE06-D3(BJ)": -3.3, "rev-vdW-DF2": -1.4, "RPBE": -3.0, "ωB97M-V on a cluster": -2.8}, "spread_in_decades": 2.4}]}]}, "notes": ["A separate search over sites and conformers found no product of this equation alone that lies more than 0.05 eV below this path's."], "states": {"about": "All of these are r²SCAN+rVV10's, unless a key names another method. An atom's number is its place in the cell, and a bonded neighbour is any atom within about 1.3 times the sum of the covalent radii, which at a saddle can be a mere contact. Energies count from the surface before the step, with any arriving gas far away. An imaginary wavenumber is from DFT's curvature along a direction that the optimiser's model gave, so its size is roughly a lower limit. Stiff vibrations are the harmonic ones above 1300 cm⁻¹, of the atoms around the reacting bonds alone. A slab's gap and edges are those of the whole thin slab at its k-points, surface states and underside included, so they aren't the material's own. Where a molecule has no bound empty level, its LUMO is a state of its box. The dipole is the whole cell's, and is positive where its positive end is on top. Bader's charges are from VASP's smooth valence density, in basins that critic2 found, and in tests lay up to 0.23 e from those of our DFT code (about 6% of Si's, and 10% of H's). ", "in_order": [{"state": "the surface before the step", "is": "a minimum", "lengths_Å": {"Si74–O77": 1.6}, "bonded_neighbours_Å": {"Si74": "F96 1.56, F94 1.57, O77 1.60, O63 1.60", "O77": "Si69 1.60, Si74 1.60"}, "bader_charges_e": {"Si74": 3.28, "O77": -1.62}, "gap_eV": {"r²SCAN+rVV10": 6.51, "HSE06-D3(BJ)": 7.67}, "band_edges_from_the_vacuum_eV": {"r²SCAN+rVV10": {"highest_filled": -8.84, "lowest_empty": -2.33}, "HSE06-D3(BJ)": {"highest_filled": -9.83, "lowest_empty": -2.16}}, "dipole_e_Å": -0.88, "angles_deg": {"Si74–O77–Si69": 157}}, {"state": "the arriving gas", "is": "a molecule of CH₃F", "lengths_Å": {"F102–C98": 1.39}, "stiff_vibrations_per_cm": [1467, 1481, 1483, 3018, 3108, 3110], "bonded_neighbours_Å": {"C98": "H101 1.09, H99 1.09, H100 1.09, F102 1.39", "F102": "C98 1.39"}, "bader_charges_e": {"C98": 0.56, "F102": -0.67}, "homo_lumo_gap_eV": {"r²SCAN+rVV10": 8.3, "HSE06-D3(BJ)": 9.04}}, {"state": "the adsorbed complex", "is": "a minimum off the path, the lowest that was found with the gas whole, which may lie at another site", "energy_eV": -0.35, "lengths_Å": {"F102–C98": 1.4, "F102–Si74": 3.08, "H101–F96": 2.48}, "stiff_vibrations_per_cm": [1467, 1471, 1483, 3036, 3124, 3153], "bonded_neighbours_Å": {"Si74": "F96 1.56, F94 1.57, O63 1.60, O77 1.61", "F96": "Si74 1.56", "C98": "H101 1.09, H100 1.09, H99 1.09, F102 1.40", "H101": "C98 1.09", "F102": "C98 1.40"}, "bader_charges_e": {"Si74": 3.28, "F96": -0.83, "C98": 0.5, "H101": 0.04, "F102": -0.67, "sum over the atoms from the gas": 0.0}, "gap_eV": {"r²SCAN+rVV10": 6.53, "HSE06-D3(BJ)": 7.68}, "dipole_e_Å": -0.71}, {"state": "the path's start", "is": "a minimum", "energy_eV": -0.18, "lengths_Å": {"Si74–F102": 2.69, "O77–C98": 3.12, "F102–C98": 1.4, "Si74–O77": 1.61}}, {"state": "the saddle", "is": "a saddle", "energy_eV": 1.95, "lengths_Å": {"Si74–F102": 1.71, "O77–C98": 2.17, "F102–C98": 2.16, "Si74–O77": 1.72}, "angles_deg": {"C98–F102–Si74": 102, "O77–Si74–F102": 84, "F102–C98–O77": 64, "Si74–O77–C98": 101}, "imaginary_wavenumber_per_cm": 435, "stiff_vibrations_per_cm": [1393, 1439, 3134, 3319, 3348], "bonded_neighbours_Å": {"Si74": "F96 1.59, F94 1.67, F102 1.71, O63 1.65, O77 1.72", "O77": "Si69 1.63, Si74 1.72", "C98": "H100 1.08, H99 1.08, H101 1.08", "F102": "Si74 1.71"}, "bader_charges_e": {"Si74": 3.29, "O77": -1.51, "C98": 0.05, "F102": -0.78, "sum over the atoms from the gas": -0.1}, "gap_eV": {"r²SCAN+rVV10": 3.13, "HSE06-D3(BJ)": 4.45}, "dipole_e_Å": -0.22}, {"state": "the path's end", "is": "a minimum", "energy_eV": -0.52, "lengths_Å": {"Si74–F102": 1.56, "O77–C98": 1.44, "F102–C98": 2.9, "Si74–O77": 3.03}, "stiff_vibrations_per_cm": [1476, 1481, 1494, 3031, 3115, 3146], "bonded_neighbours_Å": {"Si74": "F102 1.56, F96 1.57, F94 1.57, O63 1.60", "O77": "C98 1.44, Si69 1.61", "C98": "H99 1.09, H101 1.09, H100 1.09, O77 1.44", "F102": "Si74 1.56"}, "bader_charges_e": {"Si74": 3.28, "O77": -1.38, "C98": 0.47, "F102": -0.83, "sum over the atoms from the gas": -0.22}, "gap_eV": {"r²SCAN+rVV10": 6.18, "HSE06-D3(BJ)": 7.26}, "dipole_e_Å": -0.59}]}, "structures": {"about": "Positions in Å of the reacting groups and the atoms that hold them, with the vacuum along +z. The minima and saddles are r²SCAN+rVV10's. The slab is periodic in its plane, so two bonded atoms may be printed a cell apart.", "the path's start": "O63 6.71 3.21 13.17; Si69 5.98 -0.41 14.29; Si74 5.40 2.49 13.77; O77 5.76 1.16 14.59; F94 4.60 1.98 12.49; F96 4.44 3.47 14.51; C98 7.48 2.59 16.75; H99 8.22 2.23 16.05; H100 6.97 1.76 17.24; H101 7.95 3.24 17.49; F102 6.53 3.35 16.06", "the saddle": "O63 6.72 3.27 13.14; Si69 6.02 -0.43 14.30; Si74 5.47 2.60 13.97; O77 5.97 1.14 14.72; F94 4.88 1.71 12.69; F96 4.08 3.37 14.13; C98 7.47 1.89 16.11; H99 8.10 2.07 15.26; H100 7.31 0.89 16.46; H101 7.33 2.69 16.82; F102 5.98 3.31 15.44", "the path's end": "O63 6.80 3.31 13.18; Si69 6.18 -0.66 14.38; Si74 5.28 3.37 13.65; O77 6.45 0.84 14.86; F94 4.51 2.12 13.08; F96 4.60 4.66 13.08; C98 6.60 1.16 16.26; H99 7.29 2.00 16.34; H100 7.02 0.31 16.81; H101 5.63 1.42 16.68; F102 5.14 3.43 15.21"}, "notes_on_the_results": {"doubts": ["This is one patch of 1.5 nm² of one glass, whose sites differ from each other and from other patches'. It has strained small rings, and hollows about 5 Å deep. Its highest filled level lies at its back."]}, "run_times": ["search for the lowest product with the learned potential PET-MAD and D3(BJ), 2 runs (97 to 102 atoms): 467 to 604 s each on 16 vCPUs (AMD EPYC).", "relaxations with the learned potential PET-MAD and D3(BJ) (97 atoms): 380 s on 8 vCPUs (AMD EPYC).", "search for the step's paths with the learned potential PET-MAD and D3(BJ) (102 atoms): 2,423 s on 16 vCPUs (Intel Xeon).", "starts for a second search with the learned potential PET-MAD and D3(BJ) (102 atoms): 612 s on 8 vCPUs (AMD EPYC).", "searches for saddles and their ends with a learned potential, and not DFT (102 atoms): 125 s on one shared H100.", "first guesses at the step's saddles with the learned potential PET-MAD and D3(BJ) (102 atoms): 346 s on 16 vCPUs (AMD EPYC).", "relaxations with a learned potential, and not DFT (102 atoms): 90 s on one shared H100.", "checks of the proposed structures with the learned potential PET-MAD and D3(BJ) (102 atoms): 37 s on 8 vCPUs (Intel Xeon).", "single points of a molecule or a capped cluster in HSE06-D3(BJ), ωB97M-V, r²SCAN+rVV10, in a triple-zeta basis, in PySCF, 5 runs (5 to 15 atoms): 17 to 144 s each on 8 vCPUs (AMD EPYC).", "CCSD(T) of a molecule or a capped cluster in a triple-zeta basis, with MP2 in a quadruple-zeta one, in PySCF, 2 runs (5 to 10 atoms): 13 to 195 s each on 8 vCPUs (AMD EPYC).", "CCSD(T) of a molecule or a capped cluster in a triple-zeta basis, with MP2 in a quadruple-zeta one, in PySCF, 3 runs (15 atoms): 394 to 512 s each on 16 vCPUs (AMD EPYC)."]}